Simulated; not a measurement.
{"formula": "MnPd4Ag", "space_group": "Pmmm", "property": "Bader charges", "method": {"name": "r²SCAN, with Bader's analysis of the density", "program": "our DFT code", "known_error": "In our tests on over 100 crystals, our DFT code's and VASP's mean charges of an element differed by 0.01 e in the median, and by about 0.3 e at most, in perchlorates, where our DFT code's match a calculation with all the electrons."}, "notes": ["Sites are numbered by element in the order of the structure's list, and are given only where an element's atoms differ by 0.05 e or more.", "A Bader charge is not an oxidation state: in a salt it's usually smaller, and in an alloy it also counts how the atoms share the space.", "Our own script averages the atoms' charges, and gives any maximum of the density on a bond between two like atoms of a non-metal or metalloid to those atoms.", "Electrons between the atoms, as in an electride, count as an atom's unless the density has a maximum there.", "The remaining notes are on the crystal's structure and ground state.", "r²SCAN can give a metal moments that are too large, or that the real one lacks, and can choose the wrong order."], "structure": {"cell": {"a": 2.812, "b": 3.873, "c": 8.418}, "sites": [["Mn", "1a", 0, 0, 0], ["Pd", "2q", 0, 0, 0.3265], ["Pd", "2t", 0.5, 0.5, 0.1601], ["Ag", "1h", 0.5, 0.5, 0.5]], "relaxed_in": "r²SCAN", "starting_structure": "a calculated one from the Alexandria database"}, "values": {"mean_charges_e": {"Mn": 0.89, "Pd": -0.26, "Ag": 0.13}, "charges_of_unlike_sites_e": {"Pd1": -0.16, "Pd2": -0.35}, "mean_basin_volumes_Å3": {"Mn": 11.2, "Pd": 16.3, "Ag": 15.3}}, "ground_state": {"method": "r²SCAN", "program": "our DFT code", "energy_above_hull_meV_per_atom": 37, "magnetic_order": "antiferromagnetic"}, "run_times": {"this_property": ["Our DFT code, r²SCAN single point with Bader charges (12 atoms, 486 k-points, spin-polarised): 33 s on 16 vCPUs (AMD EPYC)."]}}